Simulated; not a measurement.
{"formula": "GaAl7N8", "space_group": "Cm", "property": "a dopant's or impurity's charge states, levels and formation energy", "of": {"defect": "Sb on Ga's site"}, "series": ["Guests on Ga's site in GaAl7N8 (Cm)", "Sb on Ga's site in different crystals"], "results": {"r²SCAN": {"method": {"name": "r²SCAN supercell at one k-point, searched from several starting structures in PBEsol, corrected for its size, and set against HSE06's band edges, with the energies of the states that are stable or nearly so from a larger supercell of 128 atoms", "program": "VASP 6.6.1 for the supercells and the alignment of the band edges, and our DFT code for the host's permittivities, gap in HSE06 and competing phases, with our own scripts for the search, the relaxations and the size correction", "known_error": "As it's run here, against 16 measured levels of s and p elements on a site (12 in Si or Ge), this method was 0.09 eV off on average, or 7% of the gap (34% at worst), where guessing mid-gap is 31% off. That passed our mark. It gave no value for 2 more. The tests of the method as it's run here weren't blind: the calculation, and our rules for which values count, were refined after results on those cases had been seen, though nothing was fitted to them. Formation energies were checked only for 8 interstitial 3d metals in Si, and were 0.43 eV (16%) from measured ones on average, and mostly too low.", "formation_energies": "They are VASP's, all raised by 0.02 eV, which is our DFT code's difference from it on single points at a charge of +2, each with its own elements. That is because VASP's PAW files here are lighter."}, "values": {"host_band_gap_in_HSE06_eV": 5.23, "stable_charges": [2, 1, 0, -1, -2], "transition_levels": [{"charges": "+2/+1", "above_valence_band_eV": 3.12, "below_conduction_band_eV": 2.11}, {"charges": "+1/0", "above_valence_band_eV": 3.35, "below_conduction_band_eV": 1.88}, {"charges": "0/-1", "above_valence_band_eV": 4.73, "below_conduction_band_eV": 0.5}, {"charges": "-1/-2", "above_valence_band_eV": 4.98, "below_conduction_band_eV": 0.25}], "formation_energy_with_fermi_level_at_valence_band_top_eV": {"+2": -0.97, "+1": 2.15, "0": 5.5, "-1": 10.22, "-2": 15.21, "-3": 20.8, "-4": 26.64}, "formation_energy_with_fermi_level_in_mid_gap_eV": 4.26, "growth_for_these_energies": {"favours_the_defect": "most", "chemical_potentials_from_elements_at_0_K_eV": {"Sb": -0.2, "Ga": -0.27}, "in_equilibrium_with": ["N₂ gas at 1000 K and 1 bar", "solid GaSb from the Materials Project", "solid GaN from the Materials Project"]}, "unpaired_electrons": {"+2": 0, "+1": 1, "0": 0, "-1": 1, "-2": 0}, "capture_of_a_carrier": {"charge_before": 1, "captures": "hole", "zero_phonon_line_eV": 3.12, "relaxation_energy_eV": 0.99, "mean_phonon_energy_meV": 76, "huang_rhys_factor": 13.0, "classical_barrier_to_nonradiative_capture_eV": 1.15, "emission_peak_if_radiative_eV": 2.13, "emission_width_at_300_K_eV": 0.68}}, "bader_charges": {"method": "Bader's partition of r²SCAN's density in our DFT code, on VASP's structures and spins, in units of e. They are usually much smaller than formal charges.", "by_the_cell's_charge": {"+2": {"guest": 2.41, "atom_that_it_replaces": 1.65, "nearest_neighbours": [{"element": "N", "count": 4, "mean_charge": -2.11, "in_the_perfect_crystal": -2.29}]}, "+1": {"guest": 1.88, "atom_that_it_replaces": 1.65, "nearest_neighbours": [{"element": "N", "count": 4, "mean_charge": -2.16, "in_the_perfect_crystal": -2.29}]}, "0": {"guest": 1.49, "atom_that_it_replaces": 1.65, "nearest_neighbours": [{"element": "N", "count": 3, "mean_charge": -2.2, "in_the_perfect_crystal": -2.29}]}, "−1": {"guest": 0.93, "atom_that_it_replaces": 1.65, "nearest_neighbours": [{"element": "N", "count": 4, "mean_charge": -2.3, "in_the_perfect_crystal": -2.29}]}, "−2": {"guest": 0.33, "atom_that_it_replaces": 1.65, "nearest_neighbours": [{"element": "N", "count": 3, "mean_charge": -2.32, "in_the_perfect_crystal": -2.29}]}}}, "second_code": {"method": "Our DFT code repeated the stable states in r²SCAN as single points on VASP's structures and spins, with its own PAW files and its own energies of the elements. It then searched each for a lower electronic state, with the spin free and the atoms held. The structures, the band edges, any change in a larger supercell and any hydrogen-like estimate are taken from the first calculation, so those aren't checked.", "levels_above_valence_band": {"(+2/+1)": {"VASP_eV": 3.12, "dft_eV": 3.16, "difference_as_percent_of_the_gap": 0.8}, "(+1/0)": {"VASP_eV": 3.35, "dft_eV": 3.33, "difference_as_percent_of_the_gap": -0.4}, "(0/−1)": {"VASP_eV": 4.73, "dft_eV": 4.74, "difference_as_percent_of_the_gap": 0.2}, "(−1/−2)": {"VASP_eV": 4.98, "dft_eV": 4.96, "difference_as_percent_of_the_gap": -0.5}}, "formation_energy_from_the_elements_in_mid_gap": {"VASP_eV": 4.31, "dft_eV": 4.33, "difference_as_percent": 0.4}, "search_by_charge": {"+2": "It found no state more than 0.05 eV lower.", "+1": "It found no state more than 0.05 eV lower.", "0": "It found no state more than 0.05 eV lower.", "−1": "It found no state more than 0.05 eV lower.", "−2": "It found no state more than 0.05 eV lower."}}, "g0w0": {"method": "Our DFT code ran G₀W₀ from r²SCAN, without spin–orbit coupling, on the host's own cell, with a k-mesh of 3×3×3, and on the defect's closed shells, with the supercell's 64 sites and one k-point. A closed shell's quasiparticle gives the level with the atoms held, and our own code corrects that for the cell's size, taking its charge as a point. VASP's energy of the relaxation that follows is added where an electron leaves, and subtracted where one arrives. A level that takes several electrons at once is the mean of its steps. These levels weren't converged in the cell's size or checked against measurements, and a d or f level can depend strongly on the functional from which G₀W₀ starts.", "host's_gap_eV": 5.96, "levels": {"(+2/+1)": {"r²SCAN's_level_as_percent_of_HSE06's_gap": 60, "G₀W₀'s_level_above_its_valence_band_eV": 3.43, "as_percent_of_its_gap": 58, "steps": [{"from_charge": 2, "to_charge": 1, "G₀W₀'s_level_with_the_atoms_held_eV": 4.36, "r²SCAN's_relaxation_energy_eV": 0.94, "change_in_a_larger_supercell_eV": 0.01}]}, "(+1/0)": {"r²SCAN's_level_as_percent_of_HSE06's_gap": 64, "G₀W₀'s_level_above_its_valence_band_eV": 3.45, "as_percent_of_its_gap": 58, "steps": [{"from_charge": 0, "to_charge": 1, "G₀W₀'s_level_with_the_atoms_held_eV": 1.99, "r²SCAN's_relaxation_energy_eV": 1.28, "change_in_a_larger_supercell_eV": 0.18}]}, "(0/−1)": {"r²SCAN's_level_as_percent_of_HSE06's_gap": 90, "G₀W₀'s_level_above_its_valence_band_eV": 5.04, "as_percent_of_its_gap": 84, "steps": [{"from_charge": 0, "to_charge": -1, "G₀W₀'s_level_with_the_atoms_held_eV": 6.04, "r²SCAN's_relaxation_energy_eV": 1.01}]}, "(−1/−2)": {"r²SCAN's_level_as_percent_of_HSE06's_gap": 95, "G₀W₀'s_level_above_its_valence_band_eV": 5.2, "as_percent_of_its_gap": 87, "steps": [{"from_charge": -2, "to_charge": -1, "G₀W₀'s_level_with_the_atoms_held_eV": 4.19, "r²SCAN's_relaxation_energy_eV": 0.94, "change_in_a_larger_supercell_eV": 0.07}]}}}}, "HSE06": {"method": {"name": "HSE06 supercell at one k-point, with the atoms relaxed from where r²SCAN left them after a search in PBEsol, and corrected for its size, with r²SCAN's changes of energy in a larger supercell of 128 atoms", "program": "Our DFT code, after the semilocal runs in VASP 6.6.1, with our own scripts for the search, the relaxations and the size correction", "known_error": "As it's run here, against 18 measured levels of s and p elements on a site (13 in Si or Ge), this method was 0.08 eV off on average, or 9% of the gap (36% at worst), and mostly too high, where guessing mid-gap is 32% off. That passed our mark. The tests of the method as it's run here weren't blind: the calculation, and our rules for which values count, were refined after results on those cases had been seen, though nothing was fitted to them."}, "values": {"host_band_gap_eV": 5.23, "stable_charges": [2, 0, -1, -2], "further_charges_may_be_stable": true, "transition_levels": [{"charges": "+2/0", "above_valence_band_eV": 3.2, "below_conduction_band_eV": 2.03}, {"charges": "0/-1", "above_valence_band_eV": 4.69, "below_conduction_band_eV": 0.54}, {"charges": "-1/-2", "above_valence_band_eV": 4.8, "below_conduction_band_eV": 0.43}]}}, "DD-RSH-CAM": {"method": {"name": "DD-RSH-CAM supercell at one k-point, with the atoms relaxed from where r²SCAN left them after a search in PBEsol, and corrected for its size, with r²SCAN's changes of energy in a larger supercell of 128 atoms", "program": "Our DFT code, after the semilocal runs in VASP 6.6.1, with our own scripts for the search, the relaxations and the size correction", "known_error": "As it's run here, against 16 measured levels of s and p elements on a site (13 in Si or Ge), this method was 0.10 eV off on average, or 10% of the gap (42% at worst), and mostly too high, where guessing mid-gap is 31% off. That passed our mark. It gave no value for 2 more. The tests of the method as it's run here weren't blind: the calculation, and our rules for which values count, were refined after results on those cases had been seen, though nothing was fitted to them."}, "values": {"host_band_gap_eV": 5.99, "stable_charges": [2, 0, -1, -2], "further_charges_may_be_stable": true, "transition_levels": [{"charges": "+2/0", "above_valence_band_eV": 3.84, "below_conduction_band_eV": 2.15}, {"charges": "0/-1", "above_valence_band_eV": 5.29, "below_conduction_band_eV": 0.69}, {"charges": "-1/-2", "above_valence_band_eV": 5.4, "below_conduction_band_eV": 0.59}]}}}, "formation_energy_from_the_elements_in_mid_gap": {"about": "The guest comes from its element at 0 K, and any atom that it replaces returns to its own, so no compound limits their chemical potentials. The Fermi level is in the middle of HSE06's gap, and each method has its own lowest charge there. The elements have r²SCAN's structures and magnetic orders in each method, but for weak moments and moves worth under 0.05 eV, and any change that r²SCAN found in a larger supercell is added in each. Unless it's noted otherwise, the r²SCAN and rev-vdW-DF2 values are VASP's, shifted by our DFT code's difference from it on single points in r²SCAN. The HSE06 value comes from the same code and supercells as its levels, with no dispersion forces. The rev-vdW-DF2 value comes from single points in VASP on r²SCAN's structures and spins, at each charge within 0.5 eV of the lowest in r²SCAN. HSE06's and rev-vdW-DF2's formation energies haven't been checked against measurements.", "r²SCAN": {"program": "VASP, shifted towards our DFT code", "charge": 2, "energy_eV": 4.33}, "HSE06": {"program": "our DFT code", "charge": 2, "energy_eV": 4.37, "by_charge_with_fermi_level_at_valence_band_top_eV": {"+2": -0.86, "0": 5.54, "−1": 10.24, "−2": 15.04}}, "rev-vdW-DF2": {"program": "VASP, shifted towards our DFT code", "charge": 2, "energy_eV": 4.42}, "agreement": {"on_the_sign": "they agree", "spread_eV": 0.09, "spread_as_percent_of_the_mean_size": 2}}, "explaining_quantities": {"about": "These are for the first supercell, and the charges that came out stable, except those whose energy is only an estimate. Each functional relaxes from the last one's structure, and stops once it's predicted to gain under 8 meV more (16 in r²SCAN, after its first step), so distances may be a few hundredths of an Å off its own minimum, or still the last one's. One k-point can split bonds that should be equal, by as much as 6% for a soft centre in a narrow gap, and so a splitting of that size doesn't show a real distortion. A guest's move off its site may be false too. Orbitals are Kohn–Sham ones at the supercell's one k-point, which misses the band edges, and count from that functional's own valence-band top with no correction for the cell's charge, so they aren't transition levels. The nearest atoms needn't all be bonded.", "host_band_edges_on_r²SCAN's_structure_with_the_mean_potentials_aligned": {"r²SCAN": {"valence_band_top_eV": 0.0, "conduction_band_bottom_eV": 4.48}, "HSE06": {"valence_band_top_eV": -0.63, "conduction_band_bottom_eV": 4.59}}, "host_static_permittivity_in_r²SCAN_principal_values": [8.0, 8.0, 9.3], "r²SCAN": {"moments_and_shares": "within VASP's atomic spheres", "nearest_atoms_of_the_replaced_atom_Å": {"N": [1.94, 1.94, 1.94, 1.95]}, "by_charge": {"+2": {"no_atom_moved_in_this_functional": true, "nearest_atoms_Å": {"N": [1.98, 1.98, 1.98, 2.0]}, "guest_off_its_site_Å": 0.02, "largest_move_of_a_host_atom_Å": 0.08, "the_cell's_moment_μB": 0, "highest_filled_orbital": {"eV": -0.3, "percent_on_the_guest": 0}, "lowest_empty_orbital": {"eV": 3.63, "percent_on_the_guest": 27}}, "+1": {"nearest_atoms_Å": {"N": [2.08, 2.08, 2.1, 2.16]}, "guest_off_its_site_Å": 0.04, "largest_move_of_a_host_atom_Å": 0.22, "the_cell's_moment_μB": 1, "moment_on_the_guest_μB": 0.15, "highest_filled_orbital": {"eV": 2.61, "percent_on_the_guest": 27}, "lowest_empty_orbital": {"eV": 3.53, "percent_on_the_guest": 27}}, "0": {"nearest_atoms_Å": {"N": [2.08, 2.08, 2.08, 2.68]}, "guest_off_its_site_Å": 0.04, "largest_move_of_a_host_atom_Å": 0.76, "the_cell's_moment_μB": 0, "highest_filled_orbital": {"eV": 1.88}, "lowest_empty_orbital": {"eV": 4.62, "percent_on_the_guest": 34}}, "-1": {"nearest_atoms_Å": {"N": [2.12, 2.12, 2.36, 2.58]}, "guest_off_its_site_Å": 0.24, "largest_move_of_a_host_atom_Å": 0.78, "the_cell's_moment_μB": 1, "moment_on_the_guest_μB": 0.19, "highest_filled_orbital": {"eV": 3.27, "percent_on_the_guest": 38}, "lowest_empty_orbital": {"eV": 4.36, "percent_on_the_guest": 40}}, "-2": {"nearest_atoms_Å": {"N": [2.16, 2.16, 2.49], "Al": [2.74]}, "guest_off_its_site_Å": 0.42, "largest_move_of_a_host_atom_Å": 0.79, "the_cell's_moment_μB": 0, "highest_filled_orbital": {"eV": 3.08, "percent_on_the_guest": 40}, "lowest_empty_orbital": {"eV": 4.58, "percent_on_the_guest": 32}}}}, "HSE06": {"moments_and_shares": "Hirshfeld's and Voronoi's, in our DFT code", "nearest_atoms_of_the_replaced_atom_Å": {"N": [1.93, 1.93, 1.94, 1.95]}, "by_charge": {"+2": {"nearest_atoms_Å": {"N": [1.96, 1.96, 1.97, 1.98]}, "guest_off_its_site_Å": 0.02, "largest_move_of_a_host_atom_Å": 0.08, "the_cell's_moment_μB": 0, "highest_filled_orbital": {"eV": -0.32, "percent_on_the_guest": 0}, "lowest_empty_orbital": {"eV": 4.73}}, "0": {"nearest_atoms_Å": {"N": [2.05, 2.05, 2.06, 2.7]}, "guest_off_its_site_Å": 0.04, "largest_move_of_a_host_atom_Å": 0.79, "the_cell's_moment_μB": 0, "highest_filled_orbital": {"eV": 1.96}, "lowest_empty_orbital": {"eV": 5.38, "percent_on_the_guest": 26}}, "-1": {"nearest_atoms_Å": {"N": [2.1, 2.1, 2.35, 2.59]}, "guest_off_its_site_Å": 0.24, "largest_move_of_a_host_atom_Å": 0.8, "the_cell's_moment_μB": 1, "moment_on_the_guest_μB": 0.34, "highest_filled_orbital": {"eV": 3.55, "percent_on_the_guest": 33}, "lowest_empty_orbital": {"eV": 5.07, "percent_on_the_guest": 30}}, "-2": {"nearest_atoms_Å": {"N": [2.14, 2.14, 2.5], "Al": [2.76]}, "guest_off_its_site_Å": 0.41, "largest_move_of_a_host_atom_Å": 0.79, "the_cell's_moment_μB": 0, "highest_filled_orbital": {"eV": 3.24, "percent_on_the_guest": 34}, "lowest_empty_orbital": {"eV": 5.32, "percent_on_the_guest": 26}}}}, "DD-RSH-CAM": {"moments_and_shares": "Hirshfeld's and Voronoi's, in our DFT code", "nearest_atoms_of_the_replaced_atom_Å": {"N": [1.93, 1.93, 1.94, 1.95]}, "by_charge": {"+2": {"nearest_atoms_Å": {"N": [1.95, 1.95, 1.97, 1.97]}, "guest_off_its_site_Å": 0.01, "largest_move_of_a_host_atom_Å": 0.08, "the_cell's_moment_μB": 0, "highest_filled_orbital": {"eV": -0.33, "percent_on_the_guest": 0}, "lowest_empty_orbital": {"eV": 5.79, "percent_on_the_guest": 22}}, "0": {"nearest_atoms_Å": {"N": [2.04, 2.04, 2.04, 2.73]}, "guest_off_its_site_Å": 0.02, "largest_move_of_a_host_atom_Å": 0.8, "the_cell's_moment_μB": 0, "highest_filled_orbital": {"eV": 2.09, "percent_on_the_guest": 26}, "lowest_empty_orbital": {"eV": 6.34}}, "-1": {"nearest_atoms_Å": {"N": [2.09, 2.09, 2.35, 2.61]}, "guest_off_its_site_Å": 0.24, "largest_move_of_a_host_atom_Å": 0.8, "the_cell's_moment_μB": 1, "moment_on_the_guest_μB": 0.34, "highest_filled_orbital": {"eV": 3.73, "percent_on_the_guest": 33}, "lowest_empty_orbital": {"eV": 6.03, "percent_on_the_guest": 30}}, "-2": {"nearest_atoms_Å": {"N": [2.12, 2.13, 2.52], "Al": [2.75]}, "guest_off_its_site_Å": 0.41, "largest_move_of_a_host_atom_Å": 0.8, "the_cell's_moment_μB": 0, "highest_filled_orbital": {"eV": 3.44, "percent_on_the_guest": 34}, "lowest_empty_orbital": {"eV": 6.27, "percent_on_the_guest": 25}}}}}, "structure": {"host": {"relaxed_in": "r²SCAN", "relaxed_by": "our DFT code", "cell": {"a": 10.019, "b": 6.231, "c": 7.364, "beta": 132.87}, "sites": [["Ga", "2a", 0, 0, 0], ["Al", "2a", 0.0854, 0, 0.6667], ["Al", "2a", 0.5012, 0, 0.0005], ["Al", "2a", 0.5827, 0, 0.666], ["Al", "4b", 0.2511, 0.2502, 0.5008], ["Al", "4b", 0.3348, 0.2494, 0.1681], ["N", "2a", 0.3109, 0, 0.0007], ["N", "2a", 0.3929, 0, 0.6667], ["N", "2a", 0.8052, 0, 1], ["N", "2a", 0.8928, 0, 0.6602], ["N", "4b", 0.0613, 0.2506, 0.5008], ["N", "4b", 0.1471, 0.2548, 0.1709]], "starting_structure": "an ordered model of a disordered alloy, made by putting other elements into a structure from the Materials Project or the Crystallography Open Database and relaxing it with the learned potential PET-OMat"}, "defect_in_r²SCAN": {"supercell_vectors_Å": [[-5.009, -6.231, -5.396], [5.009, -6.231, 5.396], [-5.01, -6.231, 5.398]], "the_16_nearest_atoms_from_the_guest_by_charge_Å": {"+2": [["N", 0.63, 0.0, -1.87], ["N", 0.62, -1.62, 0.95], ["N", 0.62, 1.62, 0.95], ["N", -2.0, 0.0, 0.01], ["N", 3.05, 0.0, 0.01], ["Al", 2.56, -1.58, 0.93], ["Al", 2.56, 1.58, 0.93], ["Al", 2.58, 0.0, -1.82], ["Al", -0.03, 1.6, -2.73], ["Al", -2.56, 1.61, 0.94], ["Al", -2.57, 0.0, -1.85], ["Al", -2.56, -1.61, 0.94], ["Al", -0.03, -1.6, -2.73], ["Al", -0.03, 3.18, -0.01], ["Al", -0.02, -3.18, -0.01], ["Al", -0.03, 1.57, 2.77]], "+1": [["N", 0.7, -1.67, 1.02], ["N", 0.7, 1.67, 1.02], ["N", 0.74, 0.0, -1.96], ["N", -2.16, 0.0, 0.05], ["N", 3.1, 0.0, 0.04], ["Al", -2.56, 0.0, -1.81], ["Al", 0.03, -1.59, -2.71], ["Al", 0.03, 1.59, -2.71], ["Al", 0.03, -3.16, 0.04], ["Al", 0.03, 3.16, 0.04], ["Al", -2.55, -1.6, 0.97], ["Al", -2.55, 1.6, 0.97], ["Al", 2.63, 0.0, -1.8], ["Al", 2.6, 1.58, 0.96], ["Al", 2.6, -1.58, 0.96], ["Al", 0.02, -1.58, 2.79]], "0": [["N", 0.79, 1.65, 0.98], ["N", 0.8, -1.65, 0.98], ["N", 0.81, 0.0, -1.92], ["N", -2.68, 0.0, 0.01], ["Al", 0.06, -3.12, 0.02], ["Al", 0.06, 3.12, 0.02], ["Al", 0.06, -1.56, -2.71], ["Al", 0.06, 1.56, -2.71], ["Al", 0.06, -1.57, 2.73], ["Al", 0.06, 1.58, 2.73], ["Al", -2.6, 0.0, -1.83], ["Al", -2.6, -1.58, 0.94], ["Al", -2.6, 1.59, 0.94], ["N", 3.24, 0.0, 0.02], ["Al", 2.69, 1.56, 0.92], ["Al", 2.69, -1.56, 0.92]], "-1": [["N", 0.96, -1.52, 1.13], ["N", 0.97, 0.19, -1.88], ["N", 0.95, 1.85, 1.1], ["N", -2.57, 0.14, 0.08], ["Al", 0.17, -2.91, 0.09], ["Al", 0.17, -1.39, -2.57], ["Al", -2.47, -1.45, 1.01], ["Al", -2.48, 0.14, -1.76], ["Al", 0.19, 1.72, -2.62], ["Al", -2.44, 1.72, 1.01], ["Al", 0.2, -1.42, 2.83], ["Al", 0.2, 3.24, 0.12], ["Al", 0.2, 1.72, 2.79], ["Al", 2.82, -1.4, 1.02], ["Al", 2.83, 0.16, -1.7], ["N", 3.38, 0.15, 0.11]], "-2": [["N", 1.07, -1.41, 1.24], ["N", 1.09, 0.32, -1.84], ["N", -2.48, 0.25, 0.14], ["Al", 0.24, -2.72, 0.15], ["Al", 0.25, -1.26, -2.45], ["N", 1.14, 2.18, 1.3], ["Al", -2.37, -1.34, 1.08], ["Al", -2.39, 0.24, -1.7], ["Al", -2.29, 1.83, 1.08], ["Al", 0.3, 1.85, -2.52], ["Al", 0.31, -1.28, 2.91], ["N", -1.68, -1.29, -2.57], ["N", -1.69, -2.87, 0.19], ["Al", 2.91, -1.25, 1.11], ["Al", 2.93, 0.3, -1.61], ["Al", 0.31, 3.37, 0.22]]}}}, "notes": {"on all the methods": ["Charges from +2 to −4 were calculated, in a supercell of 64 atoms whose images lie 9.6 Å apart. There, at one mean-value k-point, away from Γ, VASP relaxed 90 defect structures with PBEsol, and then, with r²SCAN, the best at each charge that the defect held. A relaxation stops, often at its first step in the second functional, once it is predicted to gain under 4 meV more in the first or 8 meV in the second (16 after its first step), and that gain is counted. One that runs out of steps may have up to 50 meV left. The size correction (after Kumagai and Oba) uses a static permittivity of 8.0 to 9.3 by axis. Of the structures in PBEsol, 48 began from random distortions, at charges of +2, +1, 0, −1, −2 and −3. Where PBEsol left other forms near the best there, the lowest few were relaxed in r²SCAN too. Last, nine in PBEsol began from the best structure of a nearby charge. That stage found no clearly lower state that is counted.", "Only the nearest neighbours are listed, so longer bonds may be left out.", "Every value leaves out spin–orbit coupling, which in r²SCAN hardly changes the host's gap.", "The host was relaxed with its symmetry kept. On a coarser k-mesh that both codes took, VASP's gap with the supercell's PAW files differs from our DFT code's in HSE06 by −0.008 eV (−0.2%), and in DD-RSH-CAM by −0.045 eV (−0.7%). The conduction-band bottom is set by our DFT code's gap, so depths below it from VASP's cells would change by as much against VASP's own.", "DD-RSH-CAM's share of exact exchange comes from the electronic permittivity in r²SCAN, and wasn't made self-consistent. Fitted to the screening in the random-phase approximation on r²SCAN's bands, its inverse range is 1.44 Å⁻¹.", "The search can still miss a lower structure. In 91 settled defects of a random sample, twelve further random starting structures at each charge that they held lowered the least energy at some Fermi level by over 0.1 eV in 11, in r²SCAN's first supercell. The median of those falls was 0.4 eV (17% of the gap), and the largest 1.9 eV. Counting unstable charges too, 27 of 424 states fell by over 0.1 eV. This record's values include no such further random structures.", "To scale any error here, 0.1 eV is 1.9% of this crystal's gap in HSE06. The tests and other runs of ours that the methods' notes cite mostly used earlier builds of the programs."], "on r²SCAN": ["Aligned by the mean electrostatic potential, HSE06's valence-band top lies 0.63 eV below r²SCAN's, and its conduction-band bottom 0.11 eV above r²SCAN's, whose gap is 4.48 eV with the supercell's settings. Unless it is said below, a deep level stays put while those edges move, so its depth changes by that edge's shift.", "With r²SCAN, VASP also relaxed the states that are stable or nearly so in a larger supercell, of 128 atoms whose images lie 11.8 Å apart, and corrected them likewise. That changed their energies by −0.04 eV at +2, −0.03 eV at +1, +0.15 eV at 0, +0.15 eV at −1 and +0.21 eV at −2. The results include those changes, while the structures and the relaxation that follows a capture are the first cell's. Any other charge takes the change of the nearest one that was repeated. Counting from the valence-band top, the first cell alone gave (+2/+1) at 3.11 eV; (+1/0) at 3.17 eV; (0/−1) at 4.73 eV; (−1/−2) at 4.91 eV. A still larger cell might move (+1/0) by up to as much again, either way.", "At a charge of +2, it has 4 N at 1.98 Å, where Ga had 4 N at 1.94 Å. At a charge of +1, with one unpaired electron and 89% of the atoms' spin on four N and one Sb, it has 4 N at 2.08 to 2.16 Å, where Ga had 4 N at 1.94 Å. At a charge of 0, it has 3 N at 2.08 Å, where Ga had 4 N at 1.94 Å (of which 1 N is now 2.68 Å away), and one N atom has moved 0.8 Å away from the defect's site. At a charge of −1, with one unpaired electron and 66% of the atoms' spin on one Sb and one N, it has 4 N at 2.12 to 2.58 Å, where Ga had 4 N at 1.94 Å, and one N atom has moved 0.8 Å away from the defect's site. At a charge of −2, it has 3 N at 2.16 to 2.49 Å, where Ga had 4 N at 1.94 Å (of which 1 N is now 2.78 Å away), and lies 0.4 Å off the site, and one N atom has moved 0.8 Å away from the defect's site.", "These energies put the crystal 2 meV per atom above its competing phases of other formulas, which is within the functional's error, so it is taken as level with them, which narrows the chemical potentials' range or fixes them.", "At a charge of +1 the defect can capture a hole from the valence-band top, which frees 3.12 eV. The atoms then move, by 1.2 amu^½ Å in mass-weighted distance, and give 0.99 eV to phonons, so the emission peaks at 2.13 eV. Of that relaxation, 0.22 eV is the correction for the cell's size, mostly for the ions' polarisation beyond it. The motion and its forces are only those within the cell. By the forces that set off that motion, the phonons' mean energy is 76 meV, and so the Huang–Rhys factor is 13. That makes the band 0.64 eV wide at half its height in the cold, and 0.68 eV at 300 K. The two states' parabolas cross 1.2 eV up, which is the classical barrier to capture without light. Any error in HSE06's gap passes into these energies. Stiff modes rule the phonons' mean energy, so the Huang–Rhys factor is a lower bound. In our tests of an earlier version of this method in GaN, emission peaks were 0.15 to 0.9 eV too low, or 4 to 26% of its gap.", "That near the conduction-band bottom, and at so high a charge, (−1/−2) may not lie in the gap at all, given the error of the correction for the cell's size.", "N₂ is taken as no richer than at 1000 K and 1 bar, and all else is at 0 K. With the Fermi level less than 0.48 eV above the valence-band top its energy is below zero, so it would form until it had pushed the Fermi level back.", "The size correction reaches 2.5 eV in the first supercell, so the energy at a charge of +2 and −4 is less sure. The charge +1 is stable by only 0.11 eV, which is within this method's error, so it may not be stable at all. HSE06 often makes so wide a gap too narrow, by a few tenths of an eV or, in the widest, by over 2 eV, so levels may lie further from one edge or both than is given, and one just inside the true gap may be missed. The edges' error also passes into the formation energies of charged states, and of those with a shallow or localised carrier.", "The chemical potentials rest on energies at 0 K in r²SCAN, by our DFT code, of the elements, the host and any competing phases, each relaxed within its symmetry and searched for lower magnetic states in small cells. Those phases were picked from lists of known and predicted crystals by earlier calculations and learned potentials' estimates, so one may have been missed. Unmeasured cells that seem to be only the host with a little of the guest weren't counted."], "on HSE06": ["Our DFT code then relaxed the perfect cell and seven of the defect's structures in HSE06, on the same lattice. The perfect cell's atoms moved by up to 0.01 Å, which gained 0.01 eV, and the defect's structures were given the same moves beforehand. The valence-band top and the gap of 5.23 eV are HSE06's by our DFT code for the crystal's own cell, whose atoms were relaxed likewise, but on a k-mesh and with its symmetry kept. That hardly changed the gap.", "At each structure's end our DFT code searched for a lower electronic state, with the net spin free. The atoms were held in that search, so it can miss a state that is lower only once they have moved. For the states that count it found none more than 0.03 eV lower.", "With r²SCAN, VASP also relaxed the states that are stable or nearly so in a larger supercell, of 128 atoms whose images lie 11.8 Å apart, and corrected them likewise. That changed their energies by −0.04 eV at +2, −0.03 eV at +1, +0.15 eV at 0, +0.15 eV at −1 and +0.21 eV at −2. HSE06 wasn't run in that cell, and its energies at those charges are given the same changes. A still larger cell might move a level by up to as much again, either way. Any other charge takes the change of the nearest one that was repeated.", "As the Fermi level rises through the gap, the defect's charge goes from +2 to 0, then −1, then −2. (+2/0) lies 3.20 eV above the valence-band top and 2.03 eV below the conduction-band bottom. It takes more than one electron at once, but there the charge +1 lies 0.03 eV higher, so near that a negative U isn't shown. (0/−1) lies 4.69 eV above the valence-band top and 0.54 eV below the conduction-band bottom. (−1/−2) lies 4.80 eV above the valence-band top and 0.43 eV below the conduction-band bottom.", "Counting from the valence-band top, the study from r²SCAN's energies, in the same gap, has (+2/+1) at 3.12 eV; (+1/0) at 3.35 eV; (0/−1) at 4.73 eV; (−1/−2) at 4.98 eV.", "At a charge of +2, it has 4 N at 1.97 Å, where Ga had 4 N at 1.93 Å. At a charge of 0, it has 3 N at 2.05 Å, where Ga had 4 N at 1.93 Å (of which 1 N is now 2.70 Å away), and one N atom has moved 0.8 Å away from the defect's site. At a charge of −1, with one unpaired electron and 50% of the atoms' spin on one Sb and one N, it has 3 N at 2.10 to 2.35 Å, where Ga had 4 N at 1.93 Å (of which 1 N is now 2.59 Å away), and one N atom has moved 0.8 Å away from the defect's site. At a charge of −2, it has 3 N at 2.14 to 2.50 Å, where Ga had 4 N at 1.93 Å (of which 1 N is now 2.78 Å away), and lies 0.4 Å off the site, and one N atom has moved 0.8 Å away from the defect's site.", "The defect's own relaxation in HSE06 gained 0.00 eV at +2, 0.01 eV at +1, 0.02 eV at 0, 0.02 eV at −1, 0.02 eV at −2, 0.02 eV at −3 and 0.02 eV at −4.", "The following capture's numbers are only for information, and aren't settled, since one of its two states isn't counted as stable. At a charge of 0 the defect can capture a hole from the valence-band top, which frees 3.17 eV. The atoms then move, by 3.0 amu^½ Å in mass-weighted distance, and give 1.33 eV to phonons, so the emission peaks at 1.85 eV. Of that relaxation, 0.27 eV is the correction for the cell's size, mostly for the ions' polarisation beyond it. The motion and its forces are only those within the cell. By the forces that set off that motion, the phonons' mean energy is 56 meV, and so the Huang–Rhys factor is 24. That makes the band 0.64 eV wide at half its height in the cold, and 0.72 eV at 300 K. The two states' parabolas cross 0.64 eV up, which is the classical barrier to capture without light. Any error in HSE06's gap passes into these energies. This capture is at the level (+1/0), 3.17 eV above the valence-band top and 2.06 eV below the conduction-band bottom. That isn't among the levels above, since the state at a charge of +1 misses being stable by 0.03 eV where it comes nearest. In that state, with one unpaired electron and 80% of the atoms' spin on one Sb and four N, it has 4 N at 2.05 to 2.14 Å, where Ga had 4 N at 1.93 Å.", "The charge −1 is stable by only 0.05 eV, which is within this method's error, so it may not be stable at all. HSE06 often makes so wide a gap too narrow, by a few tenths of an eV or, in the widest, by over 2 eV, so levels may lie further from one edge or both than is given, and one just inside the true gap may be missed."], "on DD-RSH-CAM": ["Our DFT code then relaxed the perfect cell and seven of the defect's structures in DD-RSH-CAM, on the same lattice. The perfect cell's atoms moved by up to 0.01 Å, which gained 0.00 eV, and the defect's structures were given the same moves beforehand. The valence-band top and the gap of 5.99 eV are DD-RSH-CAM's by our DFT code for the crystal's own cell, whose atoms were relaxed likewise, but on a k-mesh and with its symmetry kept. That hardly changed the gap. DD-RSH-CAM's share of exact exchange falls from 100% at short range to 23% at long range, which is the inverse of the crystal's electronic permittivity, and is half way between at 0.3 Å.", "At each structure's end our DFT code searched for a lower electronic state, with the net spin free. The atoms were held in that search, so it can miss a state that is lower only once they have moved. For the states that count it found none more than 0.03 eV lower.", "With r²SCAN, VASP also relaxed the states that are stable or nearly so in a larger supercell, of 128 atoms whose images lie 11.8 Å apart, and corrected them likewise. That changed their energies by −0.04 eV at +2, −0.03 eV at +1, +0.15 eV at 0, +0.15 eV at −1 and +0.21 eV at −2. DD-RSH-CAM wasn't run in that cell, and its energies at those charges are given the same changes. A still larger cell might move a level by up to as much again, either way. Any other charge takes the change of the nearest one that was repeated.", "As the Fermi level rises through the gap, the defect's charge goes from +2 to 0, then −1, then −2. (+2/0) lies 3.84 eV above the valence-band top and 2.15 eV below the conduction-band bottom. It takes more than one electron at once, but there the charge +1 lies 0.04 eV higher, so near that a negative U isn't shown. (0/−1) lies 5.29 eV above the valence-band top and 0.69 eV below the conduction-band bottom. (−1/−2) lies 5.40 eV above the valence-band top and 0.59 eV below the conduction-band bottom.", "Counting from the valence-band top, the study from r²SCAN's energies, in HSE06's gap of 5.2 eV, has (+2/+1) at 3.12 eV; (+1/0) at 3.35 eV; (0/−1) at 4.73 eV; (−1/−2) at 4.98 eV. That puts (+2/+1) 2.11 eV, (+1/0) 1.88 eV, (0/−1) 0.50 eV and (−1/−2) 0.25 eV below HSE06's conduction-band bottom.", "At a charge of +2, it has 4 N at 1.96 Å, where Ga had 4 N at 1.94 Å. At a charge of 0, it has 3 N at 2.04 Å, where Ga had 4 N at 1.94 Å (of which 1 N is now 2.73 Å away), and one N atom has moved 0.8 Å away from the defect's site. At a charge of −1, with one unpaired electron and 51% of the atoms' spin on one Sb and one N, it has 3 N at 2.09 to 2.35 Å, where Ga had 4 N at 1.94 Å (of which 1 N is now 2.61 Å away), and one N atom has moved 0.8 Å away from the defect's site. At a charge of −2, it has 3 N at 2.12 to 2.52 Å, where Ga had 4 N at 1.94 Å (of which 1 N is now 2.79 Å away), and lies 0.4 Å off the site, and one N atom has moved 0.8 Å away from the defect's site.", "The defect's own relaxation in DD-RSH-CAM gained 0.01 eV at +2, 0.03 eV at +1, 0.04 eV at 0, 0.03 eV at −1, 0.03 eV at −2, 0.02 eV at −3 and 0.02 eV at −4.", "The following capture's numbers are only for information, and aren't settled, since one of its two states isn't counted as stable. At a charge of 0 the defect can capture a hole from the valence-band top, which frees 3.80 eV. The atoms then move, by 3.0 amu^½ Å in mass-weighted distance, and give 1.38 eV to phonons, so the emission peaks at 2.42 eV. Of that relaxation, 0.28 eV is the correction for the cell's size, mostly for the ions' polarisation beyond it. The motion and its forces are only those within the cell. By the forces that set off that motion, the phonons' mean energy is 56 meV, and so the Huang–Rhys factor is 24. That makes the band 0.66 eV wide at half its height in the cold, and 0.74 eV at 300 K. The two states' parabolas cross 1.1 eV up, which is the classical barrier to capture without light. Any error in DD-RSH-CAM's gap passes into these energies. This capture is at the level (+1/0), 3.80 eV above the valence-band top and 2.19 eV below the conduction-band bottom. That isn't among the levels above, since the state at a charge of +1 misses being stable by 0.04 eV where it comes nearest. In that state, with one unpaired electron and 63% of the atoms' spin on two N and one Sb, it has 4 N at 2.04 to 2.15 Å, where Ga had 4 N at 1.94 Å.", "The charge −1 is stable by only 0.06 eV, which is within this method's error, so it may not be stable at all."]}, "run_times": ["HSE06 single point, with a search for lower states, in our DFT code, 2 runs (64 atoms): 99 to 326 s each on 8 vCPUs (AMD EPYC, Intel Xeon).", "HSE06 relaxation, with a search for lower states, in our DFT code, 8 runs (64 atoms): 53 to 523 s each on 8 vCPUs (AMD EPYC, Intel Xeon).", "HSE06 band edges of the host in our DFT code (16 atoms): 16 s on 16 vCPUs (AMD EPYC).", "HSE06 relaxation of the host's own cell in our DFT code (16 atoms): 155 s on 8 vCPUs (Intel Xeon).", "HSE06 band edges of the host in our DFT code (16 atoms): 84 s on 8 vCPUs (Intel Xeon).", "DD-RSH-CAM single point, with a search for lower states, in our DFT code, 2 runs (64 atoms): 124 to 226 s each on 8 vCPUs (AMD EPYC, Intel Xeon).", "DD-RSH-CAM relaxation, with a search for lower states, in our DFT code, 8 runs (64 atoms): 70 to 1,164 s each on 8 vCPUs (AMD EPYC, Intel Xeon).", "DD-RSH-CAM band edges of the host in our DFT code (16 atoms): 28 s on 16 vCPUs (AMD EPYC).", "DD-RSH-CAM relaxation of the host's own cell in our DFT code (16 atoms): 94 s on 8 vCPUs (AMD EPYC).", "DD-RSH-CAM band edges of the host in our DFT code (16 atoms): 79 s on 8 vCPUs (AMD EPYC).", "HSE06 single point of a reference in our DFT code, 2 runs (2 to 4 atoms): 38 to 39 s each on 8 vCPUs (AMD EPYC).", "r²SCAN single point, with a search for lower states, in our DFT code, 6 runs (64 atoms): 20 to 111 s each on 8 vCPUs (AMD EPYC, Intel Xeon).", "r²SCAN single point of a reference in our DFT code, 2 runs (2 to 4 atoms): 4 to 6 s each on 8 vCPUs (AMD EPYC).", "G₀W₀ of the host in our DFT code (16 atoms): 24 s on 16 vCPUs (AMD EPYC).", "G₀W₀ of a doped supercell in our DFT code, 3 runs (64 atoms): 64 to 153 s each on 16 vCPUs (Intel Xeon)."]}